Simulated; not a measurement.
{"formula": "Sc3PuS4", "space_group": "R-3m", "property": "electric field gradients and quadrupole couplings", "method": {"name": "r²SCAN", "program": "dft", "known_error": "In our tests on 74 crystals, none a known magnet or with a U, 83 quadrupole couplings lay typically 10% from the measured ones, but small ones can be far off, and in four salts with nearly degenerate d orbitals Fe's Mössbauer splittings were mostly 1.6 to 3 times too large."}, "notes": ["The gradients are for atoms at rest. Vzz is the tensor's principal value of largest size. A coupling is the size of eQVzz/h, for the isotope's tabulated quadrupole moment Q (Stone, IAEA, INDC(NDS)-0833, 2021). A site's number counts its element's sites in the structure's order.", "Spin–orbit coupling is left out, which can move the gradients at and beside Pu. In our tests it moved some heavy elements' by next to nothing, and Bi's in Bi₂Se₃ by over half.", "The gradients are those of the magnetic state, whose order, uneven filling of the orbitals or slight distortion can give a site a gradient or an asymmetry that the structure's symmetry forbids. Where it makes a site's atoms differ, the largest is given. An NQR line leaves out the hyperfine field of that order, which would split it.", "The remaining notes are on the crystal's structure and ground state.", "A partly filled 5f shell has several states in r²SCAN, and a calculation can end in one that is up to 0.1 eV per atom above the lowest, with another gap and another ranking of the magnetic orders. In our tests, r²SCAN's volumes for metals with moments on plutonium ran from 6% too small to 10% too large.", "The ground state's moments on plutonium are the spins alone, without the orbital moments that spin–orbit coupling brings. The real moments on plutonium, and their order, may be quite different, and in many such metals they vanish.", "DFT can miss strong correlation in the 5f bands of plutonium, so the real states at the Fermi level may be quite different.", "r²SCAN can give a metal moments that are too large, or that the real one lacks, and can choose the wrong order."], "caution": "Some of these results are doubtful; see the notes after them.", "structure": {"cell": {"a": 3.722, "c": 37.61}, "sites": [["Sc", "3a", 0, 0, 0], ["Sc", "6c", 0, 0, 0.2536], ["Pu", "3b", 0, 0, 0.5], ["S", "6c", 0, 0, 0.1185], ["S", "6c", 0, 0, 0.373]], "relaxed_in": "r²SCAN", "starting_structure": "a calculated one from the Alexandria database"}, "values": {"sites": {"Sc1": {"Vzz_1e21_V_per_m2": 0.07, "asymmetry": 0.0, "Vzz_axis": "along c", "isotope": "45Sc", "quadrupole_coupling_size_MHz": 0.381, "highest_NQR_line_MHz": 0.082}, "Sc2": {"Vzz_1e21_V_per_m2": -0.05, "asymmetry": 0.0, "Vzz_axis": "along c", "isotope": "45Sc", "quadrupole_coupling_size_MHz": 0.254, "highest_NQR_line_MHz": 0.054}, "Pu": {"Vzz_1e21_V_per_m2": null}, "S1": {"Vzz_1e21_V_per_m2": 0.47, "asymmetry": 0.0, "isotope": "33S", "quadrupole_coupling_size_MHz": 0.794, "highest_NQR_line_MHz": 0.397}, "S2": {"Vzz_1e21_V_per_m2": -0.46, "asymmetry": 0.0, "isotope": "33S", "quadrupole_coupling_size_MHz": 0.768, "highest_NQR_line_MHz": 0.384}}}, "ground_state": {"method": "r²SCAN", "program": "dft", "energy_above_hull_meV_per_atom": 13, "magnetic_order": "ferromagnetic"}, "notes_on_the_results": {"notes": ["In 10²¹ V/m², Vzz comes out as −19.0 (asymmetry 0.00) at Pu. That isn't given as a value, since the f shell may be partly filled, and this calculation can't be relied on for which of its orbitals are filled.", "At S1 and S2, a coarser mesh of k-points may change the gradient by up to a quarter, or by 0.04 × 10²¹ V/m² where it is small."]}, "run_times": {"this_property": ["r²SCAN single point with electric field gradients, 2 runs (8 atoms, spin-polarised): 25 s (1,568 k-points) and 82 s (3,125 k-points) on 16 vCPUs."]}}